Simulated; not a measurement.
{"property": "core-level binding energies and their shifts (XPS)", "surface": "amorphous SiO₂ with 4.1 OH per nm²", "species": "NF3 (nitrogen trifluoride), after a reaction on the surface. It is split into FNO (with O from the slab, with no bond to the surface) and 2 × F (bonded to the surface's Si). Within the adsorbate 2 F–N bonds opened. Within the slab 2 Si–O bonds opened.", "structure_from": "r²SCAN+rVV10 in our DFT code relaxed it, after a search with a learned potential. That search was for the whole adsorbate and met this product on the way, so other products may lie lower, and the barrier to it wasn't calculated. In that functional it lies at -4.55 eV from the clean slab and the free adsorbate.", "series": ["Core levels of the products of the adsorption of fluorinating gases on amorphous SiO₂ with 4.1 OH per nm², changing the gas", "Core levels of the products of the adsorption of the compounds MF3 on amorphous SiO₂ with 4.1 OH per nm², changing the central atom M", "Core levels of the products of the adsorption of NF3 on hydroxylated amorphous oxides, changing the oxide", "Core levels of the products of the adsorption of NF3 on hydroxylated SiO₂, changing its form and face", "Core levels of the products of the adsorption of NF3 on the metals, nitrides and oxides that meet in selective deposition, changing the surface", "Core levels of the products of the adsorption of NF3 on amorphous SiO₂, changing how the surface is ended"], "slab": "The slab was cut from a glass that the learned potential PET-MAD-S 1.6 quenched from the melt, and that r²SCAN+rVV10 relaxed to zero stress. Its lower part is held, and the cut bonds there are capped with H or OH. That potential chose which silanols to condense, and annealed the top, and r²SCAN+rVV10 then chose among several forms. Here its cell has 60 O, 29 Si, 12 H, N and 3 F in all, on 1.45 nm², which makes 0.69 of the added species per nm². This is one patch of 1.5 nm² of one glass, whose sites differ from each other and from other patches'. It has strained small rings, and hollows about 5 Å deep. The clean face is metastable, as a rearranged form of a slab of 101 atoms lies about 1.6 eV lower in r²SCAN+rVV10.", "definition": "A binding energy is the energy that takes one electron out of that atom's core shell, with the other electrons relaxed and the nuclei held, as in the main line of an X-ray photoelectron spectrum (XPS). It counts from the clean face's vacuum level, with the substrate's own lines held where they are on the clean face, as spectra are aligned in practice. A measured spectrum counts from the sample's Fermi level, and so lies several eV lower, so it's the distances between the lines here, the substrate's included, that compare with one. A shift is this line less the other, so that a positive one is a higher binding energy. Its initial-state part is the change in the depth of the shell's Kohn–Sham level without a hole, and its final-state part is the rest, which is negative where the hole is better screened. Satellites, multiplets and vibrations are left out.", "method": "Plane-wave PAW DFT in VASP 6.6.1, in r²SCAN, HSE06 and PBEsol, all on that one structure, with a cutoff of 450 eV, real-space projectors, Gaussian smearing of 0.05 eV, the Γ point, and the Coulomb kernel cut off across the vacuum. The PAW files are O, Si_GW, H, N_GW and F. Each energy is the difference of two self-consistent total energies, with and without the hole (ΔSCF). The hole is spherical and has no spin, and the rest of the core is frozen. The runs have no spin. The electron leaves the slab. Our own classical correction turns the thin slab, with a hole in every cell, into a thick solid with one hole. It treats the hole as a charge in a layered dielectric (after Komsa and Pasquarello, Phys. Rev. Lett. 110, 095505, 2013), whose permittivity is the slab's own answer to a field in r²SCAN. With a hole the bands' fillings are held, with few or no empty bands, so VASP's warnings of too few bands and of their order are expected. The energy is minimised until a step gains under 3 meV, or for at most 16 steps (twice, if those still gain over 30), in PBEsol from the ground state's orbitals, and then in each other functional from the last one's. That aims at the state which grows out of the ground state, though where the hole pulls an empty level down, electrons can drift into it. Charges are Bader's, from critic2, and count the hole's own. They're only a rough guide to a shift, since a hole makes its atom's basin swell, and the border between two atoms of one element moves easily. So a species' gain of Bader electrons overstates what the hole draws from the slab, most of all where its atom is bonded to the surface. A bond here is a distance within about 0.4 Å of the sum of two covalent radii.", "scale": "The calculation gives only differences, so each functional is made to match one measured line of each element, which no shift depends on: F 1s at 694.31 eV in HF gas (as given by Beach, 1985); N 1s at 405.52 eV in NH3 gas (as given by Jana and Herbert, 2023); Si 2p3/2 at 107.1 eV in SiH4 gas (our estimate from the 107.3 eV that Ozaki et al., 2016 give for Si 2p, which we take for the doublet's centre); O 1s at 539.9 eV in H2O gas (as given by Ozaki et al., 2016).", "known_errors": "Our lab check was on OH, water and small molecules on oxides, half of them on TiO₂. r²SCAN missed 14 measured shifts between two lines of one element in one sample by 0.30 eV on average, or 11% of their mean size (HSE06 by 0.31 eV and PBEsol by 0.29 eV), and by 1.1 at most, and had the right sign in 14 of the 14 of 0.2 eV or more. It missed 4 distances between lines of unlike elements by 0.34 eV on average, or 0.16% (HSE06 by 0.26 eV and PBEsol by 0.53 eV), and by 0.5 at most. That met our own marks. It had no case like this one, with such a species on this sort of substrate, so these values' errors may be larger. On the molecules by which we chose the PAW files, r²SCAN's shifts differed on average from those of all-electron PySCF, whose whole core relaxes, by 0.03 eV for F (3%; 8 molecules; 0.01 eV in the final-state part alone), 0.04 eV for N (1%; 8 molecules; 0.02 eV in the final-state part alone), 0.18 eV for Si (7%; 6 molecules; 0.11 eV in the final-state part alone) and 0.03 eV for O (2%; 8 molecules; 0.05 eV in the final-state part alone). In tests on a few insulators and semiconductors, a line moved by 0.03 eV on average and 0.16 at most with the holes twice as far apart, at the same coverage (21 holes, in PBEsol); by 0.03 eV on average and 0.10 at most with a thicker slab (9 holes, in PBEsol); by 0.01 eV on average and 0.08 at most with a finer k-mesh (15 holes, in PBEsol); by 0.03 eV on average and 0.13 at most with a cutoff of 600 eV and exact projectors (9 holes, in r²SCAN). Between our thin slabs of one compound, the distance of the substrate's own lines from each other varies by up to about 0.4 eV (0.7 in SrTiO₃). No shift of a surface species from a free molecule was checked against measurements, and such a one also has the error of the face's vacuum level. The lines are for this coverage, and include the field of the species in the other cells. In three PBEsol tests outside metals, a quarter of the coverage moved a line by 0.14 to 0.37 eV, or 14 to 27% of the species' change to the vacuum level. A line also depends on its structure: bonds 0.02 Å shorter moved one molecule's Hf 4f by 0.22 eV.", "substrate": {"about": "Its own lines are of a hole on one atom near the clean slab's middle, which is only 5 Å under its outermost atoms, moved by their initial-state shifts to the mean of that element's atoms there.", "binding_energy_eV": {"Si 2p3/2": {"r²SCAN": 108.86, "HSE06": 108.91, "PBEsol": 108.59}, "O 1s": {"r²SCAN": 538.2, "HSE06": 538.17, "PBEsol": 538.16}}, "standard_deviation_of_those_atoms'_levels_in_r²SCAN_eV": {"Si": 0.18, "O": 0.16}, "electronic_permittivity_in_the_slab's_middle_in_r²SCAN": 2.3, "change_of_the_vacuum_level_from_the_clean_face's_in_r²SCAN_eV": -0.13}, "lines": [{"line": "F 1s", "atom": "F1", "which_is": "F, bonded to Si of the surface", "atoms_like_it_with_itself": 2, "bond_lengths_ang": {"surface Si": [1.58]}, "height_over_the_clean_face's_outermost_heavy_atom_ang": -0.3, "binding_energy_eV": {"r²SCAN": 692.76, "HSE06": 692.73, "PBEsol": 692.68}, "shifts": [{"from": "free NF3's F bonded to N", "eV": {"r²SCAN": -2.03, "HSE06": -2.12, "PBEsol": -2.1}, "initial-state_part_in_r²SCAN_eV": -1.72, "final-state_part_in_r²SCAN_eV": -0.31}], "in_r²SCAN": {"bader_charge_without_and_with_the_hole_e": [-0.84, 0.0], "species'_gain_of_bader_electrons_with_the_hole": 0.18, "range_of_the_like_atoms'_initial-state_shifts_from_this_one_eV": [0.0, 0.1], "correction_for_the_hole's_images_already_included_eV": 2.29}}, {"line": "N 1s", "atom": "N2", "which_is": "N in FN, bonded to F, and to O of the surface", "atoms_like_it_with_itself": 1, "bond_lengths_ang": {"F": [1.64], "surface O": [1.11]}, "height_over_the_clean_face's_outermost_heavy_atom_ang": 1.1, "binding_energy_eV": {"r²SCAN": null, "HSE06": null, "PBEsol": null}}, {"line": "F 1s", "atom": "F3", "which_is": "F in FN, bonded to N", "atoms_like_it_with_itself": 1, "bond_lengths_ang": {"N": [1.64]}, "hydrogen_bonds": ["accepted from O, 1.67 Å from the H"], "height_over_the_clean_face's_outermost_heavy_atom_ang": 1.1, "rerun": "So r²SCAN and HSE06 were run again from r²SCAN's own ground state, which stops sooner, with less of that transfer, and those are the values here. Where a transfer is real, the first value may be the better one. PBEsol's correction for the images takes the new dipole too. At first r²SCAN gave 690.58 eV.", "doubt": "Its energy was slow to settle, probably as electrons drifted into a level that the hole pulls down. So every functional's value may include some or all of that transfer, and a measured line may be split, or lie higher. ", "binding_energy_eV": {"r²SCAN": 690.71, "HSE06": 690.54, "PBEsol": 690.79}, "shifts": [{"from": "free NF3's F bonded to N", "eV": {"r²SCAN": -4.08, "HSE06": -4.31, "PBEsol": -3.98}, "initial-state_part_in_r²SCAN_eV": -2.24, "final-state_part_in_r²SCAN_eV": -1.84}], "in_r²SCAN": {"bader_charge_without_and_with_the_hole_e": [-0.47, 0.09], "species'_gain_of_bader_electrons_with_the_hole": 0.29, "correction_for_the_hole's_images_already_included_eV": 2.44}}, {"line": "Si 2p3/2", "atom": "Si4", "which_is": "surface Si bonded to 3 O, and to F of the species", "atoms_like_it_with_itself": 2, "bond_lengths_ang": {"O": [1.59, 1.61, 1.62], "species F": [1.58]}, "height_over_the_clean_face's_outermost_heavy_atom_ang": -1.2, "binding_energy_eV": {"r²SCAN": 109.2, "HSE06": 109.26, "PBEsol": 108.92}, "shifts": [{"from": "the substrate's own line", "eV": {"r²SCAN": 0.34, "HSE06": 0.34, "PBEsol": 0.33}, "initial-state_part_in_r²SCAN_eV": -0.07, "final-state_part_in_r²SCAN_eV": 0.41}], "in_r²SCAN": {"bader_charge_without_and_with_the_hole_e": [3.25, 3.55], "range_of_the_like_atoms'_initial-state_shifts_from_this_one_eV": [0.0, 0.2], "correction_for_the_hole's_images_already_included_eV": 2.22}}, {"line": "O 1s", "atom": "O5", "which_is": "surface O bonded to N of the species", "atoms_like_it_with_itself": 1, "bond_lengths_ang": {"species N": [1.11]}, "height_over_the_clean_face's_outermost_heavy_atom_ang": 0.3, "rerun": "So r²SCAN and HSE06 were run again from r²SCAN's own ground state, which stops sooner, with less of that transfer, and those are the values here. Where a transfer is real, the first value may be the better one. PBEsol's correction for the images takes the new dipole too. At first r²SCAN gave 542.11 eV.", "doubt": "Its energy was slow to settle, probably as electrons drifted into a level that the hole pulls down. So every functional's value may include some or all of that transfer, and a measured line may be split, or lie higher. ", "binding_energy_eV": {"r²SCAN": 542.49, "HSE06": 543.03, "PBEsol": 542.14}, "shifts": [{"from": "the substrate's own line", "eV": {"r²SCAN": 4.29, "HSE06": 4.86, "PBEsol": 3.98}, "initial-state_part_in_r²SCAN_eV": 4.74, "final-state_part_in_r²SCAN_eV": -0.45}], "in_r²SCAN": {"bader_charge_without_and_with_the_hole_e": [-0.53, -0.44], "correction_for_the_hole's_images_already_included_eV": 2.2}}], "agreement_of_the_functionals": {"shifts_whose_sign_they_agree_on": 4, "shifts_whose_sign_they_disagree_on": 0, "their_mean_span": "0.33 eV, or 12% of the shifts' mean size"}, "clean_face's_top_atoms'_binding_energies_in_r²SCAN_eV": ["O bonded to H and Si, 0.0 Å deep: 537.80", "O bonded to H and Si, 0.4 Å deep: 538.92", "Si bonded to 4 O, 1.7 Å deep: 108.88", "O bonded to 2 Si, 2.8 Å deep: 538.15"], "structure": {"about": "In Å, with z along the outward normal. The atoms with lines are numbered, and the rest of the species and the slab's nearest atoms follow.", "cell_ang": [[12.048, 0.0, 0.0], [-0.184, 12.041, 0.0], [0.0, 0.0, 22.0]], "atoms": ["F1 0.00 0.00 0.00", "N2 -0.50 -2.36 1.38", "F3 -2.02 -1.73 1.42", "Si4 -0.70 1.10 -0.88", "O5 -0.43 -3.13 0.59", "F 0.36 -2.60 -2.00", "Si 1.32 -2.70 -3.25", "O -2.29 0.97 -0.77", "O -0.15 0.86 -2.38", "O -0.40 2.58 -0.30", "H -2.76 -1.97 -0.06", "H 0.46 3.02 -0.13", "O 2.00 -1.26 -3.46", "O 2.41 -3.85 -2.95", "O 0.46 -3.11 -4.55", "O -3.08 -2.21 -0.95", "H -1.83 3.63 -0.08", "O -1.97 -2.39 -3.83", "Si -0.24 1.40 -3.90", "O 1.81 -4.99 -0.64", "Si -3.81 1.42 -1.12", "Si -1.11 -3.45 -4.69", "H -3.08 -4.44 -0.90", "O -0.56 -6.11 -0.91", "Si 3.03 -4.57 -1.63", "O -1.60 2.29 -4.09", "O -1.38 -4.92 -4.11"]}, "run_times": ["the ground state of a slab in VASP, in PBEsol and then r²SCAN and then HSE06, with its answer to a field (105 atoms): 1,007 s on 16 vCPUs (AMD EPYC).", "a core hole of a slab in VASP, in PBEsol and then r²SCAN and then HSE06, 5 runs (105 atoms): 631 to 927 s each on 16 vCPUs (AMD EPYC, Intel Xeon).", "a core hole of a slab in VASP, in r²SCAN and then HSE06, 3 runs (105 atoms): 868 to 1,281 s each on 16 vCPUs (AMD EPYC, Intel Xeon)."]}